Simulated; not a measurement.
{"formula": "Cs2KAg3As2", "space_group": "R-3m", "property": "band gap", "method": {"name": "HSE06, without phonons or spin–orbit coupling, but for the values that name the coupling", "program": "dft", "known_error": "In our tests on 80 compounds of Cu or Ag, HSE06 missed the measured gap by 0.35 eV on average, and was usually too narrow."}, "notes": ["HSE06's band edges were sought on its k-mesh, at points where the ground state's bands lie at or near their edges, and where its own levels pointed to a narrower gap. So a place that symmetry doesn't fix is usually taken from those bands, and is only rough.", "Coordinates of k are in the reciprocal axes of the conventional cell."], "structure": {"cell": {"a": 6.313, "c": 21.737}, "sites": [["Cs", "6c", 0, 0, 0.4095], ["K", "3a", 0, 0, 0], ["Ag", "9d", 0.5, 0, 0.5], ["As", "6c", 0, 0, 0.2481]], "relaxed_in": "r²SCAN+rVV10", "starting_structure": "a calculated one, made by putting other elements into a structure from the Materials Project or the Crystallography Open Database and relaxing it with the learned potential PET-OMat"}, "values": {"band_gap_eV": 1.94, "gap_type": "indirect", "valence_top_at": "near k = (0.2, 0.4, 1)", "conduction_bottom_at": "zone-boundary point k = (0, 0, 1.5)", "least_direct_gap_eV": 2.22, "least_direct_gap_at": "zone-boundary point k = (0, 0.5, 1)", "band_gap_with_spin_orbit_eV": 1.93}, "ground_state": {"method": "r²SCAN+rVV10", "program": "dft", "energy_above_hull_meV_per_atom": 64, "band_gap_eV": 1.63, "magnetic_order": "none"}, "notes_on_the_results": {"notes": ["The gap with spin–orbit coupling is HSE06's, less the 0.01 eV that the coupling takes from the gap in r²SCAN on this structure."]}, "run_times": {"this_property": ["HSE06 single point with band energies (8 atoms, 50 k-points, bands at 4 k-points): 35 s on 16 vCPUs (Intel Xeon).", "r²SCAN single point, 2 runs (8 atoms): 7 s (50 k-points) and 13 s (196 k-points) on 4 vCPUs (Intel Xeon).", "r²SCAN single point with band energies, 2 runs (8 atoms, 50 k-points): 14 s (bands at 49 k-points) and 14 s (bands at 35 k-points) on 4 vCPUs (Intel Xeon).", "r²SCAN+SOC single point with band energies (8 atoms, 50 k-points, with a search for the band edges over many further k-points): 14 s on 16 vCPUs (Intel Xeon).", "Together these used 16 vCPU-minutes.", "Of these, the runs added for a study of the band edges with spin–orbit coupling (methods run: r²SCAN, r²SCAN+SOC) used 6.9 vCPU-minutes.", "A calculation may also rest on runs that weren't added for it."]}}